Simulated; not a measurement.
{"formula": "Ca10Bi3Sb3", "space_group": "P-62m", "property": "electric field gradients and quadrupole couplings", "method": {"name": "r²SCAN+rVV10", "program": "dft", "known_error": "In our tests on 74 crystals, none a known magnet or with a U, 83 quadrupole couplings lay typically 10% from the measured ones, but small ones can be far off, and in four salts with nearly degenerate d orbitals Fe's Mössbauer splittings were mostly 1.6 to 3 times too large."}, "notes": ["The gradients are for atoms at rest. Vzz is the tensor's principal value of largest size. A coupling is the size of eQVzz/h, for the isotope's tabulated quadrupole moment Q (Stone, IAEA, INDC(NDS)-0833, 2021, and for Bi arXiv:2503.19488). A site's number counts its element's sites in the structure's order. The gradients are calculated with harder PAW data than usual, which can change the gradients at elements other than Bi by about a tenth.", "Spin–orbit coupling is left out, which can move the gradients at and beside Bi and Sb. In our tests it moved some heavy elements' by next to nothing, and Bi's in Bi₂Se₃ by over half.", "The gradients are those of the magnetic state, whose order, uneven filling of the orbitals or slight distortion can give a site a gradient or an asymmetry that the structure's symmetry forbids. Where it makes a site's atoms differ, the largest is given. An NQR line leaves out the hyperfine field of that order, which would split it."], "caution": "Some of these results are doubtful; see the notes after them.", "structure": {"cell": {"a": 9.084, "c": 6.997}, "sites": [["Ca", "3f", 0.2505, 0, 0], ["Ca", "3g", 0.7488, 0, 0.5], ["Ca", "4h", "1/3", "2/3", 0.2528], ["Bi", "3f", 0.6104, 0, 0], ["Sb", "3g", 0.3887, 0, 0.5]], "relaxed_in": "r²SCAN+rVV10", "starting_structure": "a calculated one from the Alexandria database"}, "values": {"sites": {"Ca1": {"Vzz_1e21_V_per_m2": -2.33, "asymmetry": 0.62, "isotope": "43Ca", "quadrupole_coupling_size_MHz": 2.3, "highest_NQR_line_MHz": 0.472}, "Ca2": {"Vzz_1e21_V_per_m2": -2.38, "asymmetry": 0.53, "isotope": "43Ca", "quadrupole_coupling_size_MHz": 2.35, "highest_NQR_line_MHz": 0.489}, "Ca3": {"Vzz_1e21_V_per_m2": 0.35, "asymmetry": 0.0, "isotope": "43Ca", "quadrupole_coupling_size_MHz": 0.345, "highest_NQR_line_MHz": 0.074}, "Bi": {"Vzz_1e21_V_per_m2": 13.2, "asymmetry": 0.65, "Vzz_axis": "along c", "isotope": "209Bi", "quadrupole_coupling_size_MHz": 134, "highest_NQR_line_MHz": 21.6}, "Sb": {"Vzz_1e21_V_per_m2": 4.86, "asymmetry": 0.88, "isotope": "121Sb", "quadrupole_coupling_size_MHz": 63.8, "highest_NQR_line_MHz": 17.2}}}, "ground_state": {"method": "r²SCAN+rVV10", "program": "dft", "energy_above_hull_meV_per_atom": 12, "magnetic_order": "ferromagnetic", "kind_of_order_is_decided_in_this_method": false}, "notes_on_the_results": {"notes": ["By Löwdin's projections, Bi's p orbital along the axis of Vzz holds 1.38 electrons, and the two across it 1.41 each on average. These counts move charge from anions to cations, so they compare only between sites with like neighbours, and to about 0.03 electron. In our tests an imbalance of under 0.2 electron followed the gradient poorly.", "At Ca1, Ca2, Ca3 and Sb, a coarser mesh of k-points may change the gradient by up to a quarter, or by 0.04 × 10²¹ V/m² where it is small.", "Where the asymmetry is near 1, Vzz's sign and axis say little.", "The remaining notes are on the crystal's structure and ground state.", "The magnetic order is undecided, since a rougher run with opposed spins, which are slight within the atomic spheres, ended near or below parallel spins and wasn't followed up. DFT often gives a metal weak moments that the real one lacks, so this one's may not be real.", "The ground state's bands, in r²SCAN+rVV10, touch or overlap only slightly, and that functional can close a real gap."]}, "run_times": {"this_property": ["r²SCAN+rVV10 single point with electric field gradients, 2 runs (16 atoms, spin-polarised, 800 eV cutoff): 3.1 min (252 k-points) and 4.7 min (441 k-points) on 16 vCPUs (AMD EPYC).", "r²SCAN+rVV10 single point (16 atoms, 252 k-points, spin-polarised): 1.8 min on 16 vCPUs (AMD EPYC).", "Together these used 2.5 vCPU-hours."]}}